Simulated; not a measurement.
{"fragment": "CH2C(C)C", "formula": "C4H2", "face": "Ru(10-15)", "about": "Part of a network of reactions for the thermal atomic layer deposition of Ru on itself. The slab was cut from the crystal at rev-vdW-DF2's lattice (a = 2.711, c = 4.276 Å), and is 7.2 Å thick, with its lowest 50% of atoms held. It has narrow (0001) terraces, between steps of both close-packed sorts. In rev-vdW-DF2's tests of this slab with Cl, CO and an adatom, a finer k-mesh than the energies' moved an energy of adsorption by up to 0.01 eV (0.6%), a wider cell (where the site was the same) by 0.01 eV (0.6%), and more held layers by 0.13 eV (7.0%), where the percentages are of those energies' mean size.", "method": "Plane-wave PAW DFT. rev-vdW-DF2 made the structures and vibrations, from starts that learned potentials proposed, and r²SCAN+rVV10, optB88-vdW and RPBE are single points on those structures. optB88-vdW is close kin to rev-vdW-DF2, so their agreement shows little, and RPBE has no dispersion, so it binds large fragments too weakly. A star marks what is adsorbed. Each fragment is alone in its cell on a clean face, where a film that grows is crowded and rough. Energies are electronic, with no zero-point energy unless they say so. The slab is Ru80, with its lowest 40 atoms held, in a cell of 1.35 nm² by 22.5 Å, with a dipole correction. Its k-mesh is 2×2 shifted for structures and 3×3 for energies, which are extrapolated from a Gaussian smearing of 0.2 eV. Each energy had a search for lower electronic states. rev-vdW-DF2's also tested for a magnet, and the other methods have spin only where it found one. Free molecules and solids were relaxed in rev-vdW-DF2 too, in cells and meshes of their own, and each method has one cutoff for them and the slab. Atoms count as bonded within 1.22 times the sum of their covalent radii plus 0.1 Å, and hollows of different stacking aren't told apart. Wavenumbers are with the slab held still, so by the reduced mass the stretch of a bond to one of its atoms is too low, by up to about half where that atom is much the lighter.", "search": "The learned potential PET-MAD relaxed 112 starts, which were made by docking it at random sites. It then tried 64 changes to the lowest. Another learned potential relaxed 144 more starts. DFT relaxed 4 of the proposed structures.", "known_errors": ["Against 9 binding energies of H, O and small molecules on Ru, Rh and Ir, derived from measurements, the mean absolute error was 0.33 eV (29% of the mean size) in rev-vdW-DF2, 0.49 (43%) in r²SCAN+rVV10, 0.33 (29%) in optB88-vdW and 0.29 (25%) in RPBE. In rev-vdW-DF2, all of them were too strong. RPBE's error is mostly that of NH₃ and two alkanes, which it binds too weakly or not at all. In rev-vdW-DF2, 7 differences between them of over 0.2 eV (0.61 on average) were 25% off, and 100% had the right sign. So rev-vdW-DF2 missed our pass mark (0.2 eV and 25%, with differences under 50% off and 85% right in sign). Trends between faces are barely tested. No measured case had a halogen, a precursor or a large ligand, or was on Mo or a compound.", "A random 75 early fragments were searched again, about three times as hard and from another seed. In rev-vdW-DF2 that found a state over 0.1 eV lower (3% of a mean formation energy) in 6 of them, by at most 0.8 eV. The larger ones among them had had about 50 to 65 starts on PET-MAD, where later ones have 112."], "first_starts_that_became_something_else_on_PET-MAD": {"CH2CCC*": 6, "cyclo[C(CH2)CC]*": 5, "CCH2CC*": 3, "cyclo[C(C)CCH2]*": 3}, "formation_energy_eV": {"reaction": "4 CH4(g) → CH2C(C)C* + 7 H2(g)", "rev-vdW-DF2": 3.85, "r²SCAN+rVV10": 4.24, "optB88-vdW": 4.04, "RPBE": 5.34, "range": "1.49 eV, 34% of their mean size (0.39 eV without RPBE)", "signs": "agree"}, "in_rev-vdW-DF2": {"bonded": "C to 4 Ru; C to 2 Ru; C to 3 Ru; C to 1 Ru", "bonds_to_the_slab_Å": {"C1–Ru(s)": [1.99, 2.05, 2.42, 2.44], "C2–Ru(s)": [2.37, 2.44], "C3–Ru(s)": [2.0, 2.01, 2.15], "C4–Ru(s)": [2.15]}, "own_bonds_Å": {"C1–C2": 1.45, "C2–C3": 1.45, "C2–C4": 1.46, "C4–H5": 1.1, "C4–H6": 1.1}, "bader_charge_e": -1.13, "bader_charges_e": {"C1": -0.49, "C2": -0.04, "C3": -0.5, "C4": -0.17, "H5": 0.03, "H6": 0.05}, "work_function_eV": {"clean": 4.87, "with_it": 4.77}, "d_band_centre_of_the_bonded_atoms_when_clean_eV": -1.46, "largest_move_of_a_slab_atom_Å": 0.13, "wavenumbers_cm-1": "162 245 307 365 400 407 532 574 594 622 895 931 979 1188 1246 1380 2974 3049", "poses_and_their_eV_above_it_on_the_structures_mesh": [["C to 4 Ru; C to 2 Ru; C to 3 Ru; C to 1 Ru", 0.0], ["C to 3 Ru (×2); C to 2 Ru; C to 1 Ru", 0.15], ["C to 3 Ru; C to 1 Ru (×2); C to 2 Ru", 0.46], ["C to 3 Ru; C to 1 Ru (×2); C to 4 Ru", 0.49]], "structure_Å": "C1 0.00 0.00 0.20; C2 -0.64 1.14 0.83; C3 -1.97 1.40 0.31; C4 0.20 2.04 1.62; H5 -0.27 2.98 1.93; H6 0.79 1.56 2.42; Ru(s) -0.81 1.56 -1.49; Ru(s) -0.54 -1.15 -1.40; Ru(s) 1.50 1.87 -0.09; Ru(s) 1.74 -0.91 -0.11; Ru(s) -3.21 2.67 -0.63; Ru(s) -2.99 -0.03 -0.66"}, "run_times": ["a search for a fragment's poses with the learned potential PET-MAD (86 atoms): 363 s on 16 vCPUs (AMD EPYC).", "relaxations with a learned potential, and not DFT (86 atoms): 16 s on one shared H100.", "rev-vdW-DF2 relaxation of a slab, 5 runs (80 to 86 atoms): 45 to 167 s each on 16 vCPUs (AMD EPYC, Intel Xeon).", "rev-vdW-DF2 single point on a slab, with a search for lower electronic states, 3 runs (80 to 86 atoms): 29 to 580 s each on 16 vCPUs (AMD EPYC, Intel Xeon).", "r²SCAN+rVV10 single point on a slab, with a search for lower electronic states, 2 runs (80 to 86 atoms): 156 to 673 s each on 16 vCPUs (AMD EPYC, Intel Xeon).", "optB88-vdW single point on a slab, with a search for lower electronic states, 2 runs (80 to 86 atoms): 54 to 89 s each on 16 vCPUs (AMD EPYC, Intel Xeon).", "RPBE single point on a slab, with a search for lower electronic states, 2 runs (80 to 86 atoms): 37 to 43 s each on 16 vCPUs (AMD EPYC).", "rev-vdW-DF2 force constants of an adsorbate by finite differences in the DFT code (86 atoms): 2,393 s on 16 vCPUs (Intel Xeon)."]}